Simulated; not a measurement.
{"formula": "Na4Sn2Si3O12", "space_group": "R-3c", "property": "lattice thermal conductivity", "of": {"temperature_K": 300}, "method": {"name": "the phonons' Boltzmann equation with three-phonon, four-phonon and isotope scattering, and wave-like tunnelling between branches, on forces from r²SCAN", "program": "The DFT code, phono3py 4.13 and FourPhonon 1.3, with our own scripts for the force constants", "known_error": "In our tests near 300 K, some in PBEsol, crystals that were too anharmonic for this method or had imaginary modes came out at 0.3 to 4 times the measured value."}, "notes": ["The crystal is taken as perfectly ordered, and any mixing of its elements on one kind of site, as in a solid solution, would usually lower the conductivity, and greatly if their masses differ widely.", "An element's sites are numbered in the order in which the structure lists them.", "Wavevectors q are in the reciprocal axes of the conventional cell.", "The values leave out spin–orbit coupling.", "The remaining notes are on the crystal's structure and ground state.", "The gap in r²SCAN is typically 20 to 30% too narrow, by our tests."], "caution": "Some of these results are doubtful; see the notes after them.", "values": {"conductivity_W_per_m_K": null}, "structure": {"cell": {"a": 9.07, "c": 21.816}, "sites": [["Na", "6b", 0, 0, 0], ["Na", "18e", 0.3686, 0, 0.25], ["Sn", "12c", 0, 0, 0.1456], ["Si", "18e", 0.7054, 0, 0.25], ["O", "36f", 0.0203, 0.1839, 0.4157], ["O", "36f", 0.024, 0.2066, 0.689]], "relaxed_in": "r²SCAN", "starting_structure": "a calculated one from the Materials Project"}, "ground_state": {"method": "r²SCAN", "program": "dft", "energy_above_hull_meV_per_atom": 5, "magnetic_order": "none"}, "notes_on_the_results": {"notes": ["The conductivity isn't settled, since at 300 K the calculated widths of its phonons are on average 9.6% of their frequencies, and we trust this perturbation theory only up to 8%. The fitted force constants give no imaginary phonon.", "The mesh of phonons is too coarse for it. The solution itself came to 1.23 W/(m K), as a mean over directions. That and the figures below may be far off, and count as no values. In our tests, crystals that were too anharmonic mostly came out at 0.4 to 0.9 times their measured conductivities, but CuI at 4 times. The force constants were fitted to the forces in 34 randomly displaced supercells, with Born charges found by perturbation theory with r²SCAN.", "By direction, the solution came to 1.34 W/(m K) in the plane of a and b, and 1.00 along c. These values by direction aren't settled, since the mesh of phonons is too coarse for them.", "The heat capacity is 2.43 MJ/(m³ K). In displacements as large as classical thermal motion's, the cubic forces are 14% of the harmonic ones. The strongest bonds set that figure, which says little of a loosely held atom. Over all the modes, most of which carry little heat, the phonons' widths are on average 9.6% of their frequencies. Four-phonon collisions make 23% of the scattering of those that carry the heat.", "Half of the heat is carried by phonons below 43 cm⁻¹, and nine tenths below 301, in a spectrum that reaches 1119 and whose widest gap runs from 623 to 888. Half is carried by free paths of over 14 nm, in modes that hold 0.21% of the heat capacity. Half is carried by phonons that are faster than 3.7 km/s, and half by those that live longer than 4.0 ps. These medians follow whichever modes still carry the heat, so more scattering can raise them.", "By frequency, in steps of 50 cm⁻¹ from zero, the shares of the heat are 53, 16, 12, 4, 3, 1, 2, 2, 1 and 1%, with 4% above 500. By branch, counted from the lowest at each wavevector, the first 6 carry 19, 35, 6, 3, 1 and 3%, and the other 120 together 34%.", "These are the 8 modes with the largest shares of the heat on this mesh of 225 wavevectors, each with its number of equivalent wavevectors, its frequency, speed and lifetime, and their joint share: branch 2 at q = (1/5, 0, 0), ×6, 37 cm⁻¹, 4.3 km/s, 12 ps, 17.4%; branch 1 at q = (1/5, 0, 0), ×6, 34 cm⁻¹, 3.8 km/s, 6.6 ps, 7.3%; branch 2 at q = (0, 1/5, 1/3), ×6, 41 cm⁻¹, 3.9 km/s, 7.2 ps, 6.9%; branch 2 at q = (1/5, 0, 1/3), ×6, 44 cm⁻¹, 4.3 km/s, 4.7 ps, 5.3%; branch 1 at q = (0, 1/5, 1/3), ×6, 37 cm⁻¹, 3.5 km/s, 4.9 ps, 3.8%; branch 1 at q = (1/5, 0, 1/3), ×6, 38 cm⁻¹, 3.8 km/s, 4.0 ps, 3.5%; branch 2 at q = (0, 0, 1/3), ×2, 21 cm⁻¹, 4.1 km/s, 6.3 ps, 2.4%; branch 1 at q = (0, 0, 1/3), ×2, 21 cm⁻¹, 4.1 km/s, 6.3 ps, 2.4%. The modes nearest Γ also stand for the longer waves that the mesh misses, so their shares, and those of the lowest frequencies, depend on the mesh. The four-phonon rates are sampled at random, so the lifetime and share of a mode that is scattered mostly that way can be far off.", "It would be 24% higher without four-phonon scattering, the same with one isotope of each element, and 4% higher by relaxation times. Tunnelling between modes gives 57% of it, or 0.70 W/(m K), which is left out of the shares of the heat above. Our own correction for the longest sound waves, which phono3py's mesh samples poorly, gives 9% of the conductivity. In grains of 100 nm, whose walls scatter every phonon, it is 1.17 W/(m K), or 95% as much. That includes 0.71 W/(m K) of tunnelling, which was calculated again with the walls' scattering added to the modes' widths. Of the heat in those grains, tunnelling aside, half is carried below 60 cm⁻¹ and nine tenths below 354, and the lowest three branches carry 52%. Tunnelling isn't calculated again for the mean values without four-phonon scattering and with one isotope of each element, but is held at 0.70 W/(m K).", "By the fitted force constants, the lowest optical mode at Γ is 28 cm⁻¹, moving the atoms mostly perpendicular to c, with 83% of its kinetic energy on O (46% on O1 and 37% on O2) and 16% on Na (16% on Na2); and the lowest mode of the waves that double the cell, at q = (0, 1/2, 1), is 51 cm⁻¹, with 53% of its kinetic energy on Na (37% on Na2 and 16% on Na1), 35% on O (27% on O2) and 11% on Sn. Under 40 cm⁻¹ the fit can be off by tens of cm⁻¹, and can hide a weak instability. A mode can be low because its atoms are heavy, so these shares needn't show which atom is held most loosely.", "At 300 K its phonons are strongly damped. Heat then also shifts their frequencies, which is left out, and can change the value by a third or more.", "A separate calculation of its harmonic spectrum, by frozen waves, found no imaginary mode at its own wavevectors."]}, "run_times": {"this_property": ["Drawing of randomly displaced supercells: 4 s on 4 vCPUs (AMD EPYC).", "r²SCAN single point, 38 runs: from 7 s (126 atoms, 2 k-points) to 41 s (210 atoms, 4 k-points) on 16 vCPUs (AMD EPYC), summing to 15 min.", "r²SCAN DFPT permittivity and Born charges with their ground state (42 atoms, 3×3×3 k-mesh, further k-points of its own for the field's response): 22 s on 16 vCPUs (AMD EPYC).", "phono3py and FourPhonon, phonon Boltzmann transport with three-phonon scattering and randomly sampled four-phonon processes, after a fit of force constants to given forces (42 atoms, 225 three-phonon q-points): 7.0 min on 16 vCPUs (Intel Xeon).", "Together these used 6.0 vCPU-hours."]}}